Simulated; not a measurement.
{"formula": "Ti3Ni2RhGa3", "space_group": "P-62m", "property": "magnetic ground state among collinear orders", "method": {"name": "r²SCAN", "program": "dft", "known_error": "On metals with no moment on V to Ni or in an f shell in our tests, it told rightly whether a magnet has a net moment or is an antiferromagnet in 4 of 7, gave moments to 7 of 18 that have no magnetic order, and made weak magnets' moments several times too large. Its competing phases and elements may have used any of our builds. Put on one zero, their energies agreed within 0.13 meV per atom in nine of ten, but about one magnetic run in fifty ended in another state."}, "notes": ["The moments are spins alone, and a site's is that within a sphere whose radius is about 0.4 of its atom's shortest bond.", "The polarisation is averaged over about 0.1 eV.", "Moments that are too large can reverse the polarisation's sign, as they do in iron.", "In our tests r²SCAN made most magnetic metals' net moments too large, a few by over half. A weak moment can be several times too large, and even a large one may not be real."], "caution": "Some of these results are doubtful; see the notes after them.", "structure": {"cell": {"a": 7.042, "c": 2.939}, "sites": [["Ti", "3f", 0.3776, 0, 0], ["Ni", "2d", "1/3", "2/3", 0.5], ["Rh", "1a", 0, 0, 0], ["Ga", "3g", 0.7015, 0, 0.5]], "relaxed_in": "r²SCAN", "starting_structure": "a calculated one from the Open Quantum Materials Database"}, "values": {"magnetic_order": "ferromagnetic", "kind_of_order_is_decided_in_this_method": true, "net_moment_μB_per_formula_unit": 1.5, "magnetisation_T": 0.14, "site_moments_μB": {"Ti": 0.27, "Ni": 0.22, "Rh": 0.04}, "spin_polarisation_at_fermi_level_percent": 35, "list_of_orders": [{"order": "parallel spins", "energy_meV_per_magnetic_atom": 0}, {"order": "no moments", "energy_meV_per_magnetic_atom": 14.9}]}, "ground_state": {"method": "r²SCAN", "program": "dft", "energy_above_hull_meV_per_atom": 26}, "notes_on_the_results": {"notes": ["By their coarse meshes of k-points, the list's energies can be several meV off.", "DFT often gives a metal weak moments that the real one lacks, so this one's may not be real.", "This is the lowest state found from seven collinear starts. The list's distances and energies, per Ti or Ni atom, are from rougher runs with fewer k-points, on the structure relaxed from parallel spins. With the two compared states relaxed and with the full k-points, the best other state lies 15.9 meV per Ti or Ni atom higher."]}}